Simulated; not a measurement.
{"formula": "C11H9NO4", "space_group": "P-1", "property": "Bader charges", "method": {"name": "r²SCAN+rVV10, with Bader's analysis of the density", "program": "our DFT code", "known_error": "In our tests on over 100 crystals, our DFT code's and VASP's mean charges of an element differed by 0.01 e in the median, and by about 0.3 e at most, in perchlorates, where our DFT code's match a calculation with all the electrons."}, "notes": ["Sites are numbered by element in the order of the structure's list, and are given only where an element's atoms differ by 0.05 e or more.", "A Bader charge is not an oxidation state: in a salt it's usually smaller, and in an alloy it also counts how the atoms share the space.", "Our own script averages the atoms' charges, and gives any maximum of the density on a bond between two like atoms of a non-metal or metalloid to those atoms.", "The remaining notes are on the crystal's structure and ground state.", "In a crystal of molecules, the gap in r²SCAN+rVV10 was typically 35 to 45% narrower than by G₀W₀ in our tests."], "structure": {"cell": {"a": 5.333, "b": 9.663, "c": 9.537, "alpha": 73.06, "beta": 77.23, "gamma": 81.7}, "sites": [["C", "2i", 0.0226, 0.1249, 0.2519], ["C", "2i", 0.0557, 0.373, 0.7994], ["C", "2i", 0.0406, 0.863, 0.2646], ["C", "2i", 0.0568, 0.9891, 0.7839], ["C", "2i", 0.0844, 0.2167, 0.8023], ["C", "2i", 0.2069, 0.0926, 0.3414], ["C", "2i", 0.1967, 0.5774, 0.1148], ["C", "2i", 0.2228, 0.8338, 0.36], ["C", "2i", 0.2446, 0.1165, 0.8844], ["C", "2i", 0.3007, 0.949, 0.3956], ["C", "2i", 0.3396, 0.688, 0.4209], ["H", "2i", 0.0577, 0.7648, 0.7891], ["H", "2i", 0.0809, 0.4464, 0.6871], ["H", "2i", 0.2062, 0.3937, 0.8511], ["H", "2i", 0.2755, 0.1787, 0.3707], ["H", "2i", 0.3058, 0.8859, 0.9326], ["H", "2i", 0.3675, 0.1357, 0.9515], ["H", "2i", 0.3986, 0.4046, 0.0798], ["H", "2i", 0.4429, 0.9236, 0.4662], ["H", "2i", 0.4584, 0.4276, 0.4359], ["O", "2i", 0.2351, 0.4354, 0.1432], ["O", "2i", 0.3275, 0.5831, 0.3732], ["O", "2i", 0.3481, 0.6595, 0.0221], ["O", "2i", 0.4602, 0.675, 0.5314], ["N", "2i", 0.23, 0.9812, 0.873]], "relaxed_in": "r²SCAN+rVV10", "starting_structure": "a measured one from the Crystallography Open Database"}, "values": {"mean_charges_e": {"C": 0.37, "H": 0.25, "O": -1.25, "N": -1.36}, "charges_of_unlike_sites_e": {"C1": -0.01, "C2": 0.05, "C3": -0.02, "C4": 0.42, "C5": 0.03, "C6": -0.01, "C7": 1.66, "C8": 0.01, "C9": 0.43, "C10": -0.01, "C11": 1.6, "H1": 0.08, "H2": 0.08, "H3": 0.06, "H4": 0.07, "H5": 0.49, "H6": 0.08, "H7": 0.65, "H8": 0.07, "H9": 0.66}, "mean_basin_volumes_Å3": {"C": 8.8, "H": 4.9, "O": 17.2, "N": 12.7}}, "ground_state": {"method": "r²SCAN+rVV10", "program": "our DFT code", "energy_above_hull_meV_per_atom": 176, "magnetic_order": "none"}, "notes_on_the_results": {"notes": ["The basins leave out 2% of the cell, where the density is under 0.001 electrons per bohr³.", "The remaining notes are on the crystal's structure and ground state.", "Its volume ends 8% smaller than in the measured structure from which it began. The calculation leaves out thermal and zero-point expansion."]}, "run_times": {"this_property": ["Our DFT code, r²SCAN+rVV10 single point with Bader charges (50 atoms, 96 k-points): 52 s on 16 vCPUs (Intel Xeon)."]}}